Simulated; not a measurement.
{"formula": "Ba2FeNbO6", "space_group": "P-3m1", "property": "electric field gradients and quadrupole couplings", "method": {"name": "r²SCAN+U (U = 2.5 eV on Fe)", "program": "dft", "known_error": "In our tests on 74 crystals, none a known magnet or with a U, 83 quadrupole couplings lay typically 10% from the measured ones, but small ones can be far off, and in four salts with nearly degenerate d orbitals Fe's Mössbauer splittings were mostly 1.6 to 3 times too large."}, "notes": ["The gradients are for atoms at rest. Vzz is the tensor's principal value of largest size. A coupling is the size of eQVzz/h, for the isotope's tabulated quadrupole moment Q (Stone, IAEA, INDC(NDS)-0833, 2021). A site's number counts its element's sites in the structure's order.", "The remaining notes are on the crystal's structure and ground state.", "In our tests on oxides, the gap in r²SCAN with a U missed measured ones by 0.5 eV on average, and was about as often too wide as too narrow.", "r²SCAN+U can choose the wrong magnetic order, or give one to a crystal that really has none."], "caution": "The crystal's structure or ground state is in some doubt; see the notes after the results.", "structure": {"cell": {"a": 5.809, "c": 14.207}, "sites": [["Ba", "2c", 0, 0, 0.2493], ["Ba", "2d", "1/3", "2/3", 0.0949], ["Ba", "2d", "1/3", "2/3", 0.3978], ["Fe", "1a", 0, 0, 0], ["Fe", "2d", "1/3", "2/3", 0.6498], ["Nb", "1b", 0, 0, 0.5], ["Nb", "2d", "1/3", "2/3", 0.844], ["O", "6i", 0.1625, 0.8375, 0.5804], ["O", "6i", 0.1674, 0.8326, 0.9181], ["O", "6i", 0.4854, 0.5146, 0.7519]], "relaxed_in": "r²SCAN+U (U = 2.5 eV on Fe)", "starting_structure": "a calculated one from the Alexandria database"}, "values": {"sites": {"Ba1": {"Vzz_1e21_V_per_m2": 1.87, "asymmetry": 0.0, "isotope": "137Ba", "quadrupole_coupling_size_MHz": 10.7, "highest_NQR_line_MHz": 5.33}, "Ba2": {"Vzz_1e21_V_per_m2": 0.67, "asymmetry": 0.0, "isotope": "137Ba", "quadrupole_coupling_size_MHz": 3.8, "highest_NQR_line_MHz": 1.9}, "Ba3": {"Vzz_1e21_V_per_m2": 0.99, "asymmetry": 0.0, "isotope": "137Ba", "quadrupole_coupling_size_MHz": 5.66, "highest_NQR_line_MHz": 2.83}, "Fe1": {"Vzz_1e21_V_per_m2": 0.48, "asymmetry": 0.0}, "Fe2": {"Vzz_1e21_V_per_m2": 0.05, "asymmetry": 0.0}, "Nb1": {"Vzz_1e21_V_per_m2": 1.33, "asymmetry": 0.0, "Vzz_axis": "along c", "isotope": "93Nb", "quadrupole_coupling_size_MHz": 10.3, "highest_NQR_line_MHz": 1.71}, "Nb2": {"Vzz_1e21_V_per_m2": -1.42, "asymmetry": 0.0, "Vzz_axis": "along c", "isotope": "93Nb", "quadrupole_coupling_size_MHz": 11.0, "highest_NQR_line_MHz": 1.83}, "O1": {"Vzz_1e21_V_per_m2": 2.69, "asymmetry": 0.04, "isotope": "17O", "quadrupole_coupling_size_MHz": 1.66, "highest_NQR_line_MHz": 0.499}, "O2": {"Vzz_1e21_V_per_m2": 1.92, "asymmetry": 0.17, "isotope": "17O", "quadrupole_coupling_size_MHz": 1.19, "highest_NQR_line_MHz": 0.354}, "O3": {"Vzz_1e21_V_per_m2": 2.66, "asymmetry": 0.54, "isotope": "17O", "quadrupole_coupling_size_MHz": 1.65, "highest_NQR_line_MHz": 0.47}}}, "ground_state": {"method": "r²SCAN+U", "program": "dft", "energy_above_hull_meV_per_atom": 22, "magnetic_order": "ferrimagnetic", "kind_of_order_is_decided_in_this_method": false}, "notes_on_the_results": {"notes": ["By Löwdin's projections, Nb1's d orbitals hold 3.07 electrons, and dxy + dx²−y² − (dxz + dyz)/2 − dz² is 0.00, with z along the axis of Vzz; Nb2's d orbitals hold 3.13 electrons, and dxy + dx²−y² − (dxz + dyz)/2 − dz² is −0.02, with z along the axis of Vzz. These counts move charge from anions to cations, so they compare only between sites with like neighbours, and to about 0.03 electron. A positive imbalance makes Vzz more positive, but uneven p orbitals, which aren't counted, often outweigh it.", "The gradients are those of the magnetic state, whose order, uneven filling of the orbitals or slight distortion can give a site a gradient or an asymmetry that the structure's symmetry forbids. Where it makes a site's atoms differ, the largest is given. Vzz runs from +0.63 to +0.67 at Ba2. An NQR line leaves out the hyperfine field of that order, which would split it.", "The remaining notes are on the crystal's structure and ground state.", "The crystal lies 22 meV per atom above another structure of this formula, one from the Materials Project in space group Fm-3m.", "The magnetic order is undecided, since the lowest states are too close to rank with confidence."]}, "run_times": {"this_property": ["r²SCAN+U single point with electric field gradients (30 atoms, 196 k-points, spin-polarised): 88 s on 16 vCPUs (Intel Xeon).", "r²SCAN+U single point (30 atoms, 196 k-points, spin-polarised): 1.8 min on 16 vCPUs (Intel Xeon).", "Together these used 53 vCPU-minutes."]}}